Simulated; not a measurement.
{"formula": "YSc3Pd4", "space_group": "P4/mmm", "property": "optical response and colour of a metal", "method": {"name": "r²SCAN", "program": "dft", "known_error": "In our tests on 21 metals, its reflectance near 633 nm missed the measured one by 4 percentage points in the median, but by 19 to 28 in copper, TiN and AuAl₂, and in an earlier test by 38 in VN."}, "notes": ["The spectrum is that of independent particles, without local fields or spin–orbit coupling. The free electrons' damping isn't calculated, but taken as 0.1 eV. The transitions between bands are smeared by 0.1 eV, and their lifetimes, which would smooth peaks and dips, are left out.", "A reflectance is a flat surface's at normal incidence, and the colour is that of its mirror reflection in daylight. They and ε are means over polarisations. The film is free-standing and has that mean ε, and the sunlight is AM1.5G. The sphere is far smaller than the wavelength, and a value for a range is a mean over photon energy. The dip is the lowest clear local minimum from 390 to 750 nm, and its place is only rough.", "The lowest plasmon is taken as the first energy at which ε₁ rises through zero with an ε₂ under 2, or under 5 if that zero is sharp. The strongest peak of energy loss can lie far higher. Over 8 eV ε₁ often grazes zero, so the plasmon can be many eV wide, and another zero could have counted. Its energy hasn't been tested against measurement."], "structure": {"cell": {"a": 4.734, "c": 6.697}, "sites": [["Y", "1a", 0, 0, 0], ["Sc", "1b", 0, 0, 0.5], ["Sc", "1c", 0.5, 0.5, 0], ["Sc", "1d", 0.5, 0.5, 0.5], ["Pd", "4i", 0, 0.5, 0.2636]], "relaxed_in": "r²SCAN", "starting_structure": "a calculated one from the Alexandria database"}, "values": {"unscreened_plasma_energy_of_free_electrons_eV": 6.28, "polarisation_of_plasmon_and_onset": "none, as they are those of the mean ε", "lowest_plasmon_eV": 10.86, "interband_onset_eV": null, "reflectance_percent": {"450 nm": 26, "550 nm": 43, "633 nm": 60, "650 nm": 62}, "permittivity_at_633_nm": {"ε1": -5.7, "ε2": 6.5}, "dip_in_reflectance": {"wavelength_nm": 410, "reflectance_percent": 21}, "interband_ε2": {"0.5 eV": 8.5, "0.75 eV": 4.9, "1 eV": 12, "1.25 eV": 14, "1.5 eV": 9.4, "2 eV": 5.8, "3 eV": 4.0, "5 eV": 12}, "plasmonic_quality_−ε1/ε2_at_633_nm": 0.88, "colour_CIELAB": {"L*": 73, "a*": 6, "b*": 24, "C*": 24}, "sunlight_absorbed_by_an_opaque_piece_percent": 38, "daylight_through_a_10_nm_film_percent": 55, "width_of_hyperbolic_range_eV": 0.0, "absorption_of_a_small_sphere_in_water_um2_per_um3": {"400 to 700 nm": 32, "700 to 1350 nm": 6.7}, "mean_interband_ε2_from_800_to_2500_nm": 10}, "ground_state": {"method": "r²SCAN", "program": "dft", "energy_above_hull_meV_per_atom": 27, "magnetic_order": "none"}, "notes_on_the_results": {"notes": ["The free electrons' plasma energy is 6.28 eV (6.2 across c and 6.3 along c). The mean ε₁ first rises through zero at 2.60 eV, but with an ε₂ of 5.1 that is too damped to count as a plasmon. The lowest zero that is sharp, or has little loss, is the plasmon at 10.86 eV.", "Up to 8 eV, the mean ε₂ of the transitions between bands has local peaks of 16 at 1.2 eV and 14 at 4.6 eV. It is already over 1 at 0.3 eV, the lowest energy that is looked at, so no onset is given. A clear window, in which it stays under 1 just above the plasmon, is looked for only where the plasmon lies under 5 eV.", "Between 0.5 and 5 eV, a small sphere of it in water absorbs with its most prominent peak at 2.17 eV, where its cross-section for each volume is 40 μm² per μm³ and ε is −2.9 + 5.6i. The sphere's plasmon needs ε₁ near −3.5 and a small ε₂.", "From 4.74 eV to 4.91 eV, ε₁ is negative for one polarisation and positive for another, and that is the widest of several such stretches. But to count as hyperbolic it has to be larger in size than ε₂ in both, and no such range is 0.05 eV wide. Within that stretch it comes nearest at 4.79 eV, where ε is −1.0 + 14i across c and 0.92 + 13i along c."]}, "run_times": {"this_property": ["r²SCAN single point with independent-particle optics (8 atoms, 392 k-points, 196-point k-mesh for the optics, 145 bands, k·p interpolation between the k-points): 93 s on 4 vCPUs (Intel Xeon)."]}}